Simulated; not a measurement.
{"formula": "SmDyCF2", "space_group": "P3m1", "property": "band gap", "method": {"name": "HSE06, without phonons or spin–orbit coupling", "program": "our DFT code", "known_error": "In our tests on six semiconductors with 4f electrons in the core, HSE06's gap was narrower than the measured one, mostly an edge of absorption, by 0.35 eV on average and by up to 0.6."}, "notes": ["Real 4f levels can lie within the gap, and absorb light below it.", "The remaining notes are on the crystal's structure and ground state.", "Sm and Dy are calculated as trivalent, with their 4f electrons held in the core, so those moments and levels are left out. Their PAW files are pslibrary's, regenerated with an added f projector that was set by agreement with VASP.", "Sm's empty 4f level may really lie below the conduction band, and narrow the gap. Sm is really divalent in salts such as its diiodide, but is held trivalent here. So this crystal may really lie above a mixture that holds Sm²⁺."], "values": {"band_gap_eV": 1.8, "gap_type": "indirect", "valence_top_at": "A", "conduction_bottom_at": "M", "least_direct_gap_eV": 1.92, "least_direct_gap_at": "M"}, "structure": {"cell": {"a": 3.716, "c": 6.377}, "sites": [["Sm", "1a", 0, 0, 0], ["Dy", "1b", "1/3", "2/3", 0.4322], ["C", "1c", "2/3", "1/3", 0.2176], ["F", "1a", 0, 0, 0.5913], ["F", "1b", "1/3", "2/3", 0.8136]], "relaxed_in": "r²SCAN", "starting_structure": "a calculated one from the Open Quantum Materials Database"}, "ground_state": {"method": "r²SCAN", "program": "our DFT code", "energy_above_hull_meV_per_atom": 4, "band_gap_eV": 1.31, "magnetic_order_without_4f_moments": "none"}, "run_times": {"this_property": ["Our DFT code, HSE06 single point with band energies (5 atoms, 243 k-points, bands at 6 k-points): 99 s on 16 vCPUs (Intel Xeon)."]}}